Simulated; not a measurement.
{"property": "adsorption energy beyond DFT", "adsorbate": "SiH2Cl2", "adsorbate_name": "dichlorosilane", "adsorbate_formula": "H2Cl2Si", "surface": "bare anatase TiO₂(101)", "series": ["Adsorption of the chlorosilanes on bare anatase TiO₂(101), changing the number of Cl", "Adsorption of the disubstituted silanes, SiH2X2, on bare anatase TiO₂(101), changing the group X", "Adsorption of SiH2Cl2 on bare oxides, changing the oxide", "Adsorption of SiH2Cl2 on bare TiO₂ and SrTiO₃, changing the form and face"], "definition": "The energy of the slab with one adsorbate, less those of the relaxed clean slab and the free adsorbate, so that a negative one means binding. It has no zero-point, thermal or spin–orbit term.", "slab": "The slab was cut from the bulk crystal, with 4 corrugated layers, of which the lowest is held. Its back is bare and relaxed. Its cell has 96 O and 48 Ti, and one adsorbate on one side, which is 0.86 per nm².", "structures": "A value beyond DFT is from single points on r²SCAN+rVV10's lattice and structures, and not at its own minimum. The structure with the adsorbate is the lowest found in which it stays whole, from poses that learned potentials proposed. 2 of its Cl are each bonded to 1 Ti of the surface.", "methods": {"RPA": "Exact exchange and the RPA's correlation on PBEsol's orbitals, with PAW, cutoffs of 570 eV for the orbitals and 200 eV for the response, and the DFT code's own corrections for that cutoff and for the mesh. It takes the whole slab, without spin, in a cell 28 Å high, with the Γ point, and the free adsorbate in a box. rSE adds renormalised single excitations.", "the functionals": "Plane-wave PAW DFT, with a dipole correction and Gaussian smearing of 0.01 eV, extrapolated to none. r²SCAN+rVV10 relaxed the slabs at a cutoff of 570 eV with the Γ point. rev-vdW-DF2, RPBE-D3, HSE06-D3 and ωB97M-V are self-consistent single points on those structures, at 510 eV (570 for ωB97M-V). D3 is the dftd3 library's, with zero damping for RPBE and Becke–Johnson damping for HSE06. The free adsorbate is in a box, at Γ. The DFT code's cutoffs are the middle of a smooth edge, and its single points have its search for lower electronic states. The slab's runs have no spin, and that with the adsorbate was tested for a magnetic state."}, "known_errors": {"beyond DFT": "This sort of face and adsorbate is unchecked against measurements. Against 13 measured energies of small molecules on bare TiO₂, RPA+rSE erred by 0.23 eV (29%) on average, nearly all by binding too strongly, which missed our marks; RPA erred by 0.06 eV (8%) on average, which met our marks; r²SCAN+rVV10 erred by 0.14 eV (18%) in the same cases. rSE can overshoot in bonds to a metal with an empty d shell. In 76 adsorptions on covalent faces, mostly weak ones (with a median of 0.4 eV), correcting a cluster to CCSD(T) moved RPA+rSE by 0.03 eV (6%) on average, and the RPA alone lay 0.09 eV (17%) from the result. In tests of convergence alone, a finer mesh or a higher response cutoff moved the RPA by 0.01 eV (1%) on average.", "the functionals": "Against 25 measured energies of small molecules on bare MgO, TiO₂ and ZnO, r²SCAN+rVV10 passed our check. It missed them by 0.12 eV on average (20% of their mean), always binding too strongly, and changes between like cases by 0.08 eV (23%). The other methods' errors in the energies were 9% in rev-vdW-DF2, 17% in RPBE-D3, 24% in HSE06-D3 and 19% in ωB97M-V. None of those adsorbates had Cl or Si, so this case counts as unchecked. In 76 adsorptions of molecules on silicon and, less often, its oxide and nitride, mostly weak ones, the mean differences from our values corrected to CCSD(T) were 8% (0.05 eV) for r²SCAN+rVV10, 10% for rev-vdW-DF2, 12% for ωB97M-V, 15% for RPBE-D3 and 17% for HSE06-D3. In 70 random cases, two searches that were at least as thorough as this one differed by over 0.05 eV in five (by up to 1.2 eV, or about 50%), and in a sixth only one of them found a minimum with the molecule whole. So a lower structure is missed in a few per cent or more. In 25 cases, 1.3 to 2 times the area moved the energy by 0.02 eV on average (1%), and 0.19 at most. In 27 cases on nine crystalline faces, a slab half as thick again moved it by 0.01 eV on average (1%) and 0.08 at most, but on rutile TiO₂(110) the thickness moved it by up to 0.3 eV (12%)."}, "notes": ["In r²SCAN+rVV10 the search also met a lower product of a reaction, so the whole adsorbate is at best metastable."], "adsorption_energy_eV": {"RPA+rSE": -0.82, "RPA": -0.59, "r²SCAN+rVV10": -0.74, "rev-vdW-DF2": -0.59, "RPBE-D3": -0.56, "HSE06-D3": -0.85, "ωB97M-V": -0.79}, "agreement": "All the methods agree on the sign.", "parts_of_RPA+rSE_eV": {"without_correlation": 0.41, "RPA_correlation": -1.0, "single_excitations": -0.23}, "structure": {"about": "In Å, from the slab's nearest atom, with z along the outward normal.", "cell_ang": [[11.325, 0.0, 0.0], [0.0, 10.247, 0.0], [0.0, 0.0, 34.0]], "adsorbate": ["Si 1.88 -1.76 2.48", "H 1.88 -0.41 1.91", "H 1.88 -1.82 3.95", "Cl 3.58 -2.75 1.86", "Cl 0.18 -2.75 1.86"], "nearest_atoms_of_the_slab": ["O 0.00 0.00 0.00", "O 3.76 0.00 0.00", "Ti -0.02 -1.62 -0.85", "Ti 3.78 -1.62 -0.85", "O 1.88 -2.10 -0.72", "O -1.91 -2.13 -0.66", "O 5.67 -2.13 -0.66", "O 3.77 -3.56 -1.45", "O -0.01 -3.56 -1.45", "O 1.88 -5.12 -0.04", "O -1.89 -5.13 -0.02", "O 5.65 -5.13 -0.02", "O 1.88 1.55 -1.43"]}, "run_times": ["the RPA on PBEsol's orbitals, in the DFT code, 2 runs (144 to 149 atoms): 79 to 85 s each on one H200.", "the RPA on PBEsol's orbitals, for the free adsorbate, in the DFT code (5 atoms): 23 s on one H200."]}